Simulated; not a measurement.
{"formula": "SnWF5", "space_group": "C2/c", "property": "altermagnetism and spin splitting", "method": {"name": "r²SCAN+U (U = 3 eV on W)", "program": "dft", "known_error": "Its classing of a given order agreed with a second analysis for all 137 antiferromagnets in our tests, so it is as sure as the calculated order and structure."}, "notes": ["The values leave out spin–orbit coupling.", "The remaining notes are on the crystal's structure and ground state.", "The gap in r²SCAN+U may be too narrow, but a U on Mo or W can also open a gap in a crystal that is really a metal.", "The magnetic orders were compared without spin–orbit coupling, which is strong on W, and can change which is lowest.", "r²SCAN+U can choose the wrong magnetic order, or give one to a crystal that really has none."], "caution": "The crystal's structure or ground state is in some doubt; see the notes after the results.", "values": {"is_altermagnet": false, "largest_spin_moment_within_a_sphere_μB": 1.51, "best_other_order_less_best_altermagnet_meV_per_magnetic_atom": -0.6}, "structure": {"cell": {"a": 7.328, "b": 7.506, "c": 7.778, "beta": 97.89}, "sites": [["Sn", "4e", 0, 0.4608, 0.25], ["W", "4a", 0, 0, 0], ["F", "4e", 0, 0.8979, 0.25], ["F", "8f", 0.1036, 0.2346, 0.1218], ["F", "8f", 0.2745, 0.0698, 0.5091]], "relaxed_in": "r²SCAN+U (U = 3 eV on W)", "starting_structure": "a calculated one from the Alexandria database"}, "ground_state": {"method": "r²SCAN+U", "program": "dft", "energy_above_hull_meV_per_atom": 25, "magnetic_order": "antiferromagnetic"}, "notes_on_the_results": {"notes": ["In the calculated order, spins are opposed in all of the W–W pairs at 3.89 Å and in all at 5.24 Å. The real crystal's pattern can be another.", "It isn't an altermagnet, since a translation takes one spin's atoms to the other's, which makes the two spins' bands the same at every k-point. Of the orders that were searched, the best altermagnet lies 0.6 meV per W higher. That compares the best order of each sort on the structure and k-points of the search's rougher runs, and so leaves out what each gains by relaxing.", "The remaining notes are on the crystal's structure and ground state.", "The crystal's relaxation moved far from the starting structure.", "The lowest calculated mixture of competing phases rests on the fitted energy of W, with which that metal's compounds are usually off by 0.1 eV for each of its atoms, and seldom by over 0.3. Alloys and other metal-rich compounds of W are left out in r²SCAN+U, and one of them might lower the mixture."]}}